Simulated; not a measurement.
{"material": "I4/mcm Co₂B(211) on R-3m LiPb(10-11)", "family": "joints between two conductors", "design": {"substrate": "LiPb", "film": "Co2B", "fit": 1}, "method": "One abrupt interface between two stoichiometric slabs in vacuum, at 0 K, with the film strained to the substrate. Indices are on the axes of each space group's standard setting. Each crystal was relaxed beforehand in r²SCAN+rVV10 in VASP. The learned potential PET-MAD ranked its faces and endings, and with D3 chose the arrangement, and but for magnetic metals and some other magnets set the film's thinning and inner displacements and each slab's far face, which DFT holds as they are. r²SCAN+rVV10 in our DFT code (PAW, 480 eV, dipole correction) relaxed up to 6 Å on each side of the interface, and the same atoms of each slab alone, for up to three pairs of endings. The values are those of the pair with the highest work of separation less the cost of its two cuts, which is the potential's less what the bare slabs gain in DFT.", "check_against_measurements": {"summary": "The works were compared with published values for 30 pairs. The 6 pairs of solid elements, whose values rest on estimated surface energies, were 0.27 J/m² off (root mean square), but the 24 of a metal on a carbide, nitride or boride, mostly measured as liquid drops and then raised by 28% (the median by which the solid metals' calculated surface energies exceed their liquids' measured surface tensions), were 1.3 J/m² too high on average, and their differences hardly beat predicting none (1.15 against 1.26 J/m²). The work functions of 41 faces, nearly all of elements, were 0.31 eV off, and 0.11 eV too low on average. Works between other compounds, and the distance, are unchecked. About a fifth of the library was added after this comparison: most of its magnets, ordered alloys and semimetals, every crystal of over 24 atoms, and those with Pr, Nd or a noble gas.", "properties": {"work of separation": {"bar": "missed, with an error in a change of 1.18 J/m², against a bar of 0.45 and 1.44 for predicting no change", "least_change_taken_as_resolved": "1.45 J/m²"}, "contact potential": {"bar": "missed, with an error in a change of 0.41 eV, against a bar of 0.30 and 0.82 for predicting no change", "least_change_taken_as_resolved": "0.45 eV"}}}, "warnings": ["Nothing tests how far the two crystals would react in time, or whether this interface could be grown. Other faces, endings or oxygen contents can give very different values."], "substrate": {"formula": "LiPb", "space_group": "R-3m", "lattice_lengths_A": [4.973, 4.973, 6.115], "face": "(10-11)", "cells_in_the_ending": 1, "outer_planes_before_relaxing": "Pb, Li at 1.8 Å", "on_the_relaxed_bare_face": "each element's outermost atom lies at a depth of 0.0 Å for Pb and 1.6 Å for Li", "bare_work_function_eV": 4.09}, "film": {"formula": "Co2B", "space_group": "I4/mcm", "lattice_lengths_A": [4.914, 4.914, 4.244], "face": "(211)", "cells_in_the_ending": 1, "outer_planes_before_relaxing": "CoB, Co₂ at 0.5 Å, CoB at 0.9 Å, CoB at 2.0 Å", "on_the_relaxed_bare_face": "each element's outermost atom lies at a depth of 0.0 Å for B and 0.0 Å for Co", "note": "The lattice lengths are the unstrained crystal's, and the bare levels the strained film's.", "bare_work_function_eV": 5.07}, "fit": "2 cells of Co₂B(211) on 4 of LiPb(10-11), with [11-3] along [1-10-1], in 49.6 Å² and 104 atoms; the film is strained by −2.3% and −3.4% in the plane and +3.1% along its normal", "values": {"work_of_separation_J_per_m2": 2.11, "shortest_distance_across_A": 2.6, "contact_potential_eV": 0.98}, "standard_errors": {"work_of_separation_J_per_m2": 0.1, "contact_potential_eV": 0.62, "shortest_distance_across_A": 0.16}, "definitions": {"work_of_separation_J_per_m2": "The energy to part the interface into two relaxed slabs, with the film still strained.", "shortest_distance_across_A": "The shortest distance between an atom of the substrate and one of the film.", "contact_potential_eV": "The film's work function less the substrate's, on the bare faces that join.", "standard_errors": "Rough allowances for tied endings, a field in a slab, charge in r²SCAN's bands or a semimetal's gap on the k-mesh. They aren't statistical, and leave out the method's own error."}, "search": ["the learned potential PET-MAD, with D3's dispersion, relaxed 32 placings of 2 pairs of endings, and has a work of separation of 2.29 J/m² for this one", "LiPb ends, before relaxing and in one cell of its face, in Pb, Li at 1.8 Å", "Co₂B ends, before relaxing and in one cell of its face, in CoB, Co₂ at 0.5 Å, CoB at 0.9 Å, CoB at 2.0 Å", "the potential has no spin, and was given Ni in place of Co", "in the search, ferromagnetic Co₂B kept its bulk's structure throughout"], "other_endings": ["in the same DFT with LiPb ending in Li, Pb at 1.8 Å, which ranks 0.20 J/m² behind: contact potential +2.23 eV and work of separation 1.92 J/m², with a bare work function of 2.84 eV for LiPb and B–Li nearest across (its joined cell's furthest atom, of Pb, moved 0.91 Å)", "another pair of endings ties with the first, in this ranking or in the potential's alone, so its values could have come first"], "bonding": "shortest distance across 2.60 Å (B–Pb, the film's atom first); contacts within 1.17 times their covalent radii and 0.7 Å of both atoms' shortest: B–Pb 4.0 per nm² at 2.60–2.68 Å, Co–Pb 32.3 per nm² at 2.60–3.13 Å", "structure": {"cell_A": [[-7.042, 0.0, 0.0], [3.502, -7.042, 0.0], [0.0, 0.0, 38.4]], "symbols": "Li Pb Li Pb Li Pb Li Pb Li Pb Li Pb Li Pb Li Pb Li Pb Li Pb Li Pb Li Pb Li Pb Li Pb Li Pb Li Pb B Co Co Co Co B B Co Co Co Co B B Co Co Co Co B B Co Co Co Co B B Co Co Co Co B B Co Co Co Co B B Co Co Co Co B B Co Co Co Co B B Co Co Co Co B B Co Co Co Co B B Co Co Co Co B B Co Co Co Co B", "substrate_atoms": 32, "positions_from_the_learned_potential_A": [[-3.5, -3.49, 6.6], [-1.74, -1.73, 8.08], [-3.5, -3.49, 9.82], [-1.74, -1.74, 11.55], [-3.51, -3.5, 13.31], [-1.71, -1.74, 15.04], [-3.55, -3.49, 16.63], [-1.02, -1.57, 19.01], [0.01, -7.01, 6.6], [1.77, -5.25, 8.08], [0.01, -7.01, 9.82], [1.77, -5.26, 11.55], [0.0, -7.02, 13.31], [1.71, -5.28, 15.04], [-3.5, -0.04, 16.81], [1.06, -5.35, 19.05], [0.02, -3.49, 6.6], [-5.26, -1.73, 8.08], [0.02, -3.49, 9.82], [-5.26, -1.74, 11.55], [0.01, -3.5, 13.31], [-5.31, -1.72, 15.03], [0.05, -3.53, 16.82], [-4.33, -1.87, 19.05], [-3.51, -7.01, 6.6], [-1.75, -5.25, 8.08], [-3.51, -7.01, 9.82], [-1.75, -5.26, 11.55], [-3.52, -7.02, 13.31], [-1.69, -5.28, 15.06], [-3.51, -6.98, 16.71], [-2.65, -5.1, 19.0], [-4.96, -3.99, 31.8], [-1.43, -4.52, 31.64], [0.94, -5.62, 31.31], [-3.77, -5.61, 31.29], [0.37, -3.19, 30.96], [-1.38, -0.19, 30.8], [-3.11, -6.96, 29.79], [-4.86, -3.97, 29.62], [-2.49, -5.06, 29.3], [-0.16, -5.06, 29.28], [2.21, -6.15, 28.95], [0.46, -3.16, 28.78], [-4.78, -2.88, 27.78], [-1.25, -3.41, 27.61], [1.12, -4.51, 27.29], [-3.59, -4.5, 27.26], [0.55, -2.08, 26.94], [2.3, -6.13, 26.77], [-2.93, -5.85, 25.77], [-4.68, -2.86, 25.6], [-0.54, -0.43, 25.27], [0.02, -3.95, 25.25], [2.39, -5.04, 24.92], [0.64, -2.05, 24.76], [0.68, -5.29, 23.75], [-2.84, -5.82, 23.59], [1.3, -3.4, 23.26], [1.86, -6.91, 23.24], [-1.04, -4.49, 22.91], [2.48, -5.02, 22.75], [-2.75, -4.74, 21.74], [0.77, -5.27, 21.58], [3.14, -6.36, 21.25], [0.2, -2.84, 21.23], [-4.48, -3.93, 20.9], [-0.95, -4.46, 20.74], [-3.19, -0.47, 31.8], [0.34, -1.0, 31.64], [-4.34, -2.1, 31.31], [-2.0, -2.09, 31.29], [-1.4, -6.71, 30.96], [-3.15, -3.72, 30.8], [-1.34, -3.44, 29.79], [-3.09, -0.45, 29.62], [-0.72, -1.54, 29.3], [-5.43, -1.54, 29.28], [-3.07, -2.63, 28.95], [-1.31, -6.68, 28.78], [0.5, -6.4, 27.78], [-3.02, -6.93, 27.61], [-4.16, -0.99, 27.29], [-1.82, -0.98, 27.26], [-1.22, -5.6, 26.94], [-2.97, -2.6, 26.77], [-1.16, -2.33, 25.77], [0.59, -6.38, 25.6], [-2.31, -3.95, 25.27], [-5.25, -0.42, 25.25], [-2.89, -1.52, 24.92], [-1.13, -5.57, 24.76], [-4.6, -1.77, 23.75], [-1.07, -2.3, 23.59], [-0.47, -6.92, 23.26], [-3.41, -3.39, 23.24], [-6.32, -0.97, 22.91], [-2.79, -1.49, 22.75], [-0.98, -1.22, 21.74], [-4.5, -1.75, 21.58], [-2.13, -2.84, 21.25], [-1.57, -6.36, 21.23], [-2.71, -0.41, 20.9], [-6.22, -0.94, 20.74]], "relaxed_positions_A": [[-3.5, -3.49, 6.6], [-1.74, -1.73, 8.08], [-3.5, -3.49, 9.82], [-1.74, -1.74, 11.55], [-3.51, -3.5, 13.31], [-1.73, -1.75, 15.01], [-3.54, -3.5, 16.63], [-0.98, -1.52, 18.98], [0.01, -7.01, 6.6], [1.77, -5.25, 8.08], [0.01, -7.01, 9.82], [1.77, -5.26, 11.55], [0.0, -7.02, 13.31], [1.75, -5.28, 14.99], [-3.51, -0.03, 16.79], [1.05, -5.36, 19.03], [0.02, -3.49, 6.6], [-5.26, -1.73, 8.08], [0.02, -3.49, 9.82], [-5.26, -1.74, 11.55], [0.01, -3.5, 13.31], [-5.3, -1.74, 14.98], [0.03, -3.54, 16.81], [-4.3, -1.9, 19.04], [-3.51, -7.01, 6.6], [-1.75, -5.25, 8.08], [-3.51, -7.01, 9.82], [-1.75, -5.26, 11.55], [-3.52, -7.02, 13.31], [-1.72, -5.27, 15.0], [-3.49, -7.0, 16.69], [-2.62, -5.06, 18.98], [-4.92, -3.99, 31.79], [-1.4, -4.52, 31.62], [0.97, -5.61, 31.3], [-3.74, -5.61, 31.27], [0.4, -3.18, 30.95], [-1.35, -0.19, 30.78], [-3.08, -6.95, 29.78], [-4.83, -3.96, 29.61], [-2.46, -5.06, 29.28], [-0.13, -5.05, 29.26], [2.24, -6.15, 28.93], [0.49, -3.15, 28.77], [-4.74, -2.88, 27.76], [-1.22, -3.41, 27.6], [1.15, -4.5, 27.27], [-3.56, -4.5, 27.25], [0.58, -2.07, 26.92], [2.33, -6.12, 26.76], [-2.9, -5.84, 25.75], [-4.66, -2.86, 25.6], [-0.54, -0.42, 25.26], [0.07, -3.95, 25.29], [2.41, -5.03, 24.9], [0.66, -2.05, 24.77], [0.66, -5.3, 23.78], [-2.84, -5.82, 23.61], [1.29, -3.4, 23.27], [1.91, -6.91, 23.25], [-1.05, -4.48, 22.95], [2.53, -5.02, 22.7], [-2.78, -4.76, 21.75], [0.71, -5.26, 21.63], [3.03, -6.35, 21.13], [0.24, -2.85, 21.22], [-4.51, -3.93, 20.91], [-1.03, -4.42, 20.94], [-3.15, -0.47, 31.79], [0.37, -0.99, 31.62], [-4.3, -2.09, 31.3], [-1.97, -2.08, 31.27], [-1.37, -6.7, 30.95], [-3.12, -3.71, 30.78], [-1.31, -3.43, 29.78], [-3.06, -0.44, 29.61], [-0.69, -1.54, 29.28], [-5.4, -1.53, 29.26], [-3.03, -2.63, 28.93], [-1.28, -6.68, 28.77], [0.53, -6.4, 27.76], [-2.99, -6.93, 27.6], [-4.12, -0.98, 27.27], [-1.79, -0.97, 27.25], [-1.19, -5.59, 26.92], [-2.94, -2.6, 26.76], [-1.13, -2.32, 25.75], [0.61, -6.38, 25.6], [-2.31, -3.94, 25.26], [-5.2, -0.43, 25.29], [-2.86, -1.51, 24.9], [-1.11, -5.57, 24.76], [-4.61, -1.78, 23.78], [-1.07, -2.3, 23.61], [-0.48, -6.93, 23.26], [-3.37, -3.38, 23.24], [-6.32, -0.96, 22.96], [-2.73, -1.5, 22.68], [-1.0, -1.25, 21.75], [-4.55, -1.73, 21.63], [-2.23, -2.84, 21.12], [-1.54, -6.37, 21.22], [-2.75, -0.4, 20.89], [-6.32, -0.9, 20.95]], "largest_force_eV_per_A": 0.032}, "run_times": ["structure search with the learned potential PET-MAD and D3 (104 atoms): 175 s on 16 vCPUs (AMD EPYC).", "r²SCAN+rVV10 relaxation of a slab in our DFT code, 5 runs (32 to 104 atoms): 29 to 1,485 s each on 16 vCPUs (AMD EPYC).", "r²SCAN+rVV10 single point of a slab in our DFT code, 2 runs (104 atoms): 360 to 433 s each on 60 vCPUs (AMD EPYC, Intel Xeon).", "r²SCAN+rVV10 single point of a slab in our DFT code, 3 runs (32 to 72 atoms): 37 to 255 s each on 16 vCPUs (AMD EPYC, Intel Xeon)."]}